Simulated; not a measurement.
{"formula": "InGa3As4", "space_group": "P-43m", "property": "refractive index and optical absorption", "method": {"name": "r²SCAN+rVV10 by independent particles, moved to HSE06's gap, without excitons, local fields, phonons or spin–orbit coupling", "program": "dft", "known_error": "In our tests on 54 crystals with direct gaps over 1.2 eV, it missed the refractive index measured below the gap by 3% on average, while Abbe numbers were about a quarter too high, and absorption near the edge was often only half the measured."}, "notes": ["The onsets share the error of HSE06's gap. In our tests on 150 semiconductors to which it gave 1 to 4 eV, HSE06 missed the measured gap by 0.3 eV on average, and was up to about 1 eV too narrow in ionic ones."], "caution": "Some of these results are doubtful; see the notes after them.", "structure": {"cell": {"a": 5.757}, "sites": [["In", "1a", 0, 0, 0], ["Ga", "3c", 0, 0.5, 0.5], ["As", "4e", 0.2596, 0.2596, 0.2596]], "relaxed_in": "r²SCAN+rVV10", "starting_structure": "an ordered model of a disordered alloy, made by putting other elements into a structure from the Materials Project or the Crystallography Open Database and relaxing it with the learned potential PET-OMat"}, "values": {"refractive_index_at_long_wavelengths": 3.33, "electronic_permittivity": 11.1, "refractive_index_at_589_nm": 3.8, "abbe_number": null, "onset_of_direct_absorption_at_1_per_μm_eV": 1.06, "onset_above_band_gap_eV": 0.05, "onset_of_direct_absorption_at_10_per_μm_eV": 2.4, "direct_absorption_at_589_nm_per_μm": 6.2, "efficiency_of_an_ideal_solar_cell_0.5_μm_thick_by_direct_absorption_percent": 29.0}, "ground_state": {"method": "r²SCAN+rVV10", "program": "dft", "energy_above_hull_meV_per_atom": 20, "magnetic_order": "none"}, "notes_on_the_results": {"notes": ["Every transition is moved up by 0.38 eV, which makes the least direct gap 1.00 eV, as in HSE06. That is also its band gap.", "The transition across r²SCAN+rVV10's least direct gap, at Γ, is allowed: its Kane energy 2|p|²/m is 14.76 eV, as a mean over polarisations. That is summed over the 3 transitions within about 0.03 eV of the lowest.", "Up to 8 eV, the mean ε₂, smoothed, has a peak of 25 at 4.7 eV.", "Light of 589 nm lies above the direct gap, so the index there is the real part of a complex one, which we haven't tested and which can change fast with the wavelength. The index rises by 0.6666 from 656 to 486 nm, for an Abbe number of 4.2, which doesn't count, since the crystal absorbs at or near those wavelengths.", "Sunlight (AM1.5G) offers 48.2 mA/cm² above the band gap of 1.00 eV, of which a film 500 nm thick on a mirror, with no reflection at its front, absorbs 44.4. With only the radiative loss of a perfect absorber with that gap, a film's efficiency would be 29.0%.", "Spin–orbit coupling, which is left out, narrows the least direct gap by 0.12 eV, and may move the onsets by as much.", "The remaining notes are on the crystal's structure and ground state.", "At its size, the gap in r²SCAN+rVV10 is typically 20 to 40% too narrow, by our tests, and can be under half the real one."]}, "run_times": {"this_property": ["HSE06 single point with band energies (8 atoms, 5×5×5 k-mesh, bands at 1 k-point): 34 s on 16 vCPUs (AMD EPYC).", "r²SCAN+rVV10 single point with independent-particle optics, 2 runs (8 atoms, 256 k-points): 12 s (1 k-point for the optics, 13 empty bands) and 1.8 min (36 empty bands) on 4 vCPUs (AMD EPYC).", "Together these used 17 vCPU-minutes."]}}